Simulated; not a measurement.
{"formula": "C14H26Mo2N3NaO17", "space_group": "P1", "property": "magnetic ground state among collinear orders", "method": {"name": "r²SCAN+U+rVV10 (U = 2.7 eV on Mo)", "program": "dft", "known_error": "On oxides and halides with a U in our tests, it told rightly whether a magnet has a net moment or is an antiferromagnet in 158 of 184, missed measured ordered moments by 0.3 μB on average, and gave an order to 10 of 11 that really have none. Its competing phases and elements may have used any of our builds. Put on one zero, their energies agreed within 0.13 meV per atom in nine of ten, but about one magnetic run in fifty ended in another state."}, "notes": ["The moments are spins alone, and a site's is that within a sphere whose radius is about 0.4 of its atom's shortest bond.", "A label such as Mo1 counts that element's sites, in the structure's order."], "caution": "Some of these results are doubtful; see the notes after them.", "values": {"magnetic_order": "ferrimagnetic", "kind_of_order_is_decided_in_this_method": true, "net_moment_μB_per_formula_unit": 0.0, "site_moments_μB": {"Mo1": 0.17, "Mo2": -0.18, "O1": 0.03, "O16": -0.03}}, "structure": {"cell": {"a": 7.416, "b": 7.636, "c": 10.782, "alpha": 71.83, "beta": 75.94, "gamma": 83.44}, "sites": [["Na", "1a", -0.0007, -0.0076, -0.0061], ["Mo", "1a", 0.7781, 0.5606, 0.2988], ["Mo", "1a", 0.8659, 0.6212, 0.4974], ["C", "1a", 0.3604, 0.5538, 0.2917], ["C", "1a", 0.3701, 0.9873, 0.1167], ["C", "1a", 0.4186, 0.3523, 0.3298], ["C", "1a", 0.4736, 0.283, 0.5516], ["C", "1a", 0.4871, 0.8615, 0.2073], ["C", "1a", 0.4959, 0.5402, 0.715], ["C", "1a", 0.5552, 0.6432, 0.0681], ["C", "1a", 0.5665, 0.7237, 0.7057], ["C", "1a", 0.5909, 0.2527, 0.6544], ["C", "1a", 0.6733, 0.1456, 0.3872], ["C", "1a", 0.713, 0.7557, 0.9712], ["C", "1a", 0.7517, 0.3472, 0.789], ["C", "1a", 0.7969, 0.1899, 0.2476], ["C", "1a", 0.9602, 0.3618, 0.7468], ["O", "1a", 0.021, 0.7917, 0.423], ["O", "1a", 0.0271, 0.4707, 0.6311], ["O", "1a", 0.0573, 0.2754, 0.8266], ["O", "1a", 0.0783, 0.0647, 0.5397], ["O", "1a", 0.1014, 0.8749, 0.7959], ["O", "1a", 0.1678, 0.4037, 0.0008], ["O", "1a", 0.2692, 0.9383, 0.0612], ["O", "1a", 0.3886, 0.16, 0.1095], ["O", "1a", 0.4683, 0.8281, 0.7641], ["O", "1a", 0.6423, 0.68, 0.4285], ["O", "1a", 0.7203, 0.9208, 0.9542], ["O", "1a", 0.7314, 0.7614, 0.6345], ["O", "1a", 0.8378, 0.6588, 0.9083], ["O", "1a", 0.8459, 0.0746, 0.1877], ["O", "1a", 0.846, 0.3601, 0.1977], ["O", "1a", 0.9113, 0.7071, 0.1647], ["O", "1a", 0.927, 0.4143, 0.4236], ["N", "1a", 0.5208, 0.6666, 0.2048], ["N", "1a", 0.5677, 0.3142, 0.4075], ["N", "1a", 0.6538, 0.4174, 0.6771], ["H", "1a", 0.0228, 0.1843, 0.4978], ["H", "1a", 0.0506, 0.404, 0.0667], ["H", "1a", 0.0554, 0.9781, 0.4959], ["H", "1a", 0.0898, 0.9534, 0.7064], ["H", "1a", 0.1311, 0.3713, 0.9296], ["H", "1a", 0.2348, 0.8397, 0.7901], ["H", "1a", 0.2453, 0.5796, 0.2402], ["H", "1a", 0.2945, 0.2496, 0.0619], ["H", "1a", 0.2993, 0.269, 0.3889], ["H", "1a", 0.3135, 0.6008, 0.3803], ["H", "1a", 0.3698, 0.3949, 0.5572], ["H", "1a", 0.3949, 0.1577, 0.5817], ["H", "1a", 0.4027, 0.5691, 0.6461], ["H", "1a", 0.4148, 0.4794, 0.816], ["H", "1a", 0.4166, 0.8579, 0.3095], ["H", "1a", 0.4298, 0.6867, 0.0282], ["H", "1a", 0.4708, 0.3058, 0.2414], ["H", "1a", 0.5045, 0.1744, 0.7494], ["H", "1a", 0.5806, 0.0353, 0.4025], ["H", "1a", 0.5885, 0.4982, 0.0769], ["H", "1a", 0.6188, 0.9257, 0.1867], ["H", "1a", 0.7142, 0.1638, 0.6354], ["H", "1a", 0.7086, 0.4301, 0.8583], ["H", "1a", 0.7172, 0.2053, 0.8457], ["H", "1a", 0.7617, 0.0935, 0.4594], ["H", "1a", 0.9484, 0.7407, 0.8531]], "relaxed_in": "r²SCAN+U+rVV10 (U = 2.7 eV on Mo)", "starting_structure": "a measured one from the Crystallography Open Database"}, "ground_state": {"method": "r²SCAN+U+rVV10", "program": "dft", "energy_above_hull_meV_per_atom": 161}, "notes_on_the_results": {"notes": ["Spins are opposed in all of the Mo1–Mo2 pairs at 2.57 Å.", "This is the lowest state found from 15 collinear starts. Some spins of a parallel start turned over by themselves, so there is no relaxed parallel state to compare with.", "A U works against bonds between atoms of Mo or W, and favours moments in their place. In our tests on real crystals that kept such bonds, the U raised the energies above the hull of four oxides of the type A₂Mo₃O₈ by 90 to 125 meV per atom, but those of two other oxides by under 40. There are such bonds in this crystal, whose energy above the hull may therefore be much too high, unless the competing phases have them too.", "Where a spin is spread over several atoms, as here, the gap in r²SCAN+U+rVV10 was mostly from a tenth to nearly all of HSE06's in our tests."]}}